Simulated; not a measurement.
{"formula": "Mg2InSbN4", "space_group": "Pmn2_1", "property": "Raman spectrum", "method": {"name": "harmonic modes at Γ, from force constants, Born charges and Raman tensors by perturbation theory in r²SCAN, with Placzek's formula for a powder's areas at 532 nm and 300 K, off resonance", "program": "The DFT code, with our own scripts for the modes, their symmetries and their areas", "known_error": "In our tests on 40 insulators, half of 110 measured Raman lines were met within 1.4%, and nine in ten within 7%; the line of largest area was the one that is measured strongest in 8 of 10 crystals (whose spectra we took from memory), and no efficiency was set against a measured one."}, "notes": ["Strongest means of largest area. Widths aren't calculated, and a narrow line may stand taller.", "Only a few kinds of bond are examined in naming a mode's motion, so it may also stretch others.", "Stability away from Γ wasn't calculated.", "The values leave out spin–orbit coupling.", "The remaining notes are on the crystal's structure and ground state.", "The gap in r²SCAN is typically 20 to 30% too narrow, by our tests."], "caution": "Some of these results are doubtful; see the notes after them.", "structure": {"cell": {"a": 6.831, "b": 5.943, "c": 5.486}, "sites": [["Mg", "4b", 0.2492, 0.167, 0], ["In", "2a", 0, 0.3351, 0.4989], ["Sb", "2a", 0, 0.6701, 0.9952], ["N", "2a", 0, 0.349, 0.1022], ["N", "2a", 0, 0.6779, 0.632], ["N", "4b", 0.2355, 0.8337, 0.1177]], "relaxed_in": "r²SCAN", "starting_structure": "a calculated one from the Alexandria database"}, "values": {"lines_allowed_by_symmetry": 45, "strongest_line_cm-1": 685, "strongest_line_percent_of_area": 31, "strongest_line_efficiency_1e-9_per_cm_per_sr": 400, "total_efficiency_1e-9_per_cm_per_sr": 1300, "lines": [{"frequency_cm-1": 90, "symmetry": "A2", "area_percent_of_strongest": 17, "kinetic_energy_and_motion": "In 56%, Sb 35%"}, {"frequency_cm-1": 117, "symmetry": "A1", "area_percent_of_strongest": 9, "kinetic_energy_and_motion": "In 85%"}, {"frequency_cm-1": 121, "symmetry": "B2", "area_percent_of_strongest": "<1", "kinetic_energy_and_motion": "In 69%, Sb 26%"}, {"frequency_cm-1": 137, "symmetry": "A1", "area_percent_of_strongest": 1, "kinetic_energy_and_motion": "Sb 79%"}, {"frequency_cm-1": 165, "symmetry": "B2", "area_percent_of_strongest": 1, "kinetic_energy_and_motion": "Sb 44%, In 39%"}, {"frequency_cm-1": 175, "symmetry": "B2", "area_percent_of_strongest": "<1", "kinetic_energy_and_motion": "Sb 48%, In 40%"}, {"frequency_cm-1": 178, "symmetry": "A2", "area_percent_of_strongest": 5, "kinetic_energy_and_motion": "Mg 66%, N 33%"}, {"frequency_cm-1": 181, "symmetry": "A1", "area_percent_of_strongest": 1, "kinetic_energy_and_motion": "In 61%, Sb 28%"}, {"frequency_cm-1": 183, "symmetry": "B1", "area_percent_of_strongest": 1, "kinetic_energy_and_motion": "In 53%, Mg 25%, N 15%"}, {"frequency_cm-1": 209, "symmetry": "A2", "area_percent_of_strongest": 1, "kinetic_energy_and_motion": "Sb 54%, In 35%"}, {"frequency_cm-1": 226, "symmetry": "B1", "area_percent_of_strongest": 2, "kinetic_energy_and_motion": "Mg 47%, Sb 34%, N 18%"}, {"frequency_cm-1": 240, "symmetry": "A2", "area_percent_of_strongest": "<1", "kinetic_energy_and_motion": "Mg 78%, N 20%"}, {"frequency_cm-1": 266, "symmetry": "A1", "area_percent_of_strongest": 3, "kinetic_energy_and_motion": "Mg 58%, Sb 25%, N 16%"}, {"frequency_cm-1": 281, "symmetry": "B1", "area_percent_of_strongest": "<1", "kinetic_energy_and_motion": "Mg 65%, N 16%"}, {"frequency_cm-1": 310, "symmetry": "A2", "area_percent_of_strongest": "<1", "kinetic_energy_and_motion": "Mg 87%"}, {"frequency_cm-1": 320, "symmetry": "B1", "area_percent_of_strongest": "<1", "kinetic_energy_and_motion": "Mg 89%"}, {"frequency_cm-1": 326, "symmetry": "B2", "area_percent_of_strongest": 1, "kinetic_energy_and_motion": "Mg 62%, N 19%, Sb 16%"}, {"frequency_cm-1": 348, "symmetry": "B2", "area_percent_of_strongest": "<1", "kinetic_energy_and_motion": "Mg 82%"}, {"frequency_cm-1": 348, "symmetry": "A1", "area_percent_of_strongest": 21, "kinetic_energy_and_motion": "Mg 72%"}, {"frequency_cm-1": 355, "symmetry": "A1", "area_percent_of_strongest": "<1", "kinetic_energy_and_motion": "Mg 91%"}, {"frequency_cm-1": 361, "symmetry": "B2", "area_percent_of_strongest": "<1", "kinetic_energy_and_motion": "Mg 82%"}, {"frequency_cm-1": 465, "symmetry": "A2", "area_percent_of_strongest": 7, "kinetic_energy_and_motion": "N 83%; stretches Mg–N"}, {"frequency_cm-1": 469, "symmetry": "B2", "area_percent_of_strongest": 1, "kinetic_energy_and_motion": "N 81%, Mg 17%; stretches Mg–N"}, {"frequency_cm-1": 469, "symmetry": "B1", "area_percent_of_strongest": "<1", "kinetic_energy_and_motion": "N 97%; stretches Mg–N"}, {"frequency_cm-1": 473, "symmetry": "A1", "area_percent_of_strongest": 10, "kinetic_energy_and_motion": "N 73%, Mg 24%; stretches Mg–N"}, {"frequency_cm-1": 481, "symmetry": "A2", "area_percent_of_strongest": "<1", "kinetic_energy_and_motion": "N 76%, Mg 22%; stretches Mg–N"}, {"frequency_cm-1": 487, "symmetry": "A1", "area_percent_of_strongest": 14, "kinetic_energy_and_motion": "N 82%, Mg 15%; stretches Mg–N"}, {"frequency_cm-1": 495, "symmetry": "B1", "area_percent_of_strongest": "<1", "kinetic_energy_and_motion": "N 78%, Mg 21%; stretches Mg–N"}, {"frequency_cm-1": 505, "symmetry": "B1", "area_percent_of_strongest": 3, "kinetic_energy_and_motion": "N 79%, Mg 18%; stretches Mg–N"}, {"frequency_cm-1": 505, "symmetry": "A2", "area_percent_of_strongest": 5, "kinetic_energy_and_motion": "N 78%, Mg 21%; stretches Mg–N"}, {"frequency_cm-1": 509, "symmetry": "B2", "area_percent_of_strongest": 3, "kinetic_energy_and_motion": "N 82%, Mg 15%; stretches Mg–N"}, {"frequency_cm-1": 517, "symmetry": "A1", "area_percent_of_strongest": 14, "kinetic_energy_and_motion": "N 92%"}, {"frequency_cm-1": 517, "symmetry": "B2", "area_percent_of_strongest": 1, "kinetic_energy_and_motion": "N 93%"}, {"frequency_cm-1": 534, "symmetry": "B1", "area_percent_of_strongest": "<1", "kinetic_energy_and_motion": "N 83%, Mg 17%; stretches Mg–N"}, {"frequency_cm-1": 551, "symmetry": "B2", "area_percent_of_strongest": 1, "kinetic_energy_and_motion": "N 91%"}, {"frequency_cm-1": 558, "symmetry": "A1", "area_percent_of_strongest": 12, "kinetic_energy_and_motion": "N 95%"}, {"frequency_cm-1": 560, "symmetry": "A2", "area_percent_of_strongest": "<1", "kinetic_energy_and_motion": "N 88%; stretches Mg–N"}, {"frequency_cm-1": 641, "symmetry": "B1", "area_percent_of_strongest": 4, "kinetic_energy_and_motion": "N 91%; stretches Sb–N"}, {"frequency_cm-1": 646, "symmetry": "A2", "area_percent_of_strongest": 19, "kinetic_energy_and_motion": "N 91%; stretches Sb–N"}, {"frequency_cm-1": 652, "symmetry": "A1", "area_percent_of_strongest": 12, "kinetic_energy_and_motion": "N 92%; stretches Sb–N"}, {"frequency_cm-1": 659, "symmetry": "B2", "area_percent_of_strongest": 8, "kinetic_energy_and_motion": "N 93%; stretches Sb–N"}, {"frequency_cm-1": 662, "symmetry": "A1", "area_percent_of_strongest": 26, "kinetic_energy_and_motion": "N 94%; stretches Sb–N"}, {"frequency_cm-1": 676, "symmetry": "B2", "area_percent_of_strongest": 8, "kinetic_energy_and_motion": "N 95%; stretches Sb–N"}, {"frequency_cm-1": 685, "symmetry": "A1", "area_percent_of_strongest": 100, "kinetic_energy_and_motion": "N 99%; stretches Sb–N"}, {"frequency_cm-1": 708, "symmetry": "B2", "area_percent_of_strongest": 3, "kinetic_energy_and_motion": "N 94%; stretches Sb–N"}], "optical_modes_by_where_symmetry_allows_them": {"Raman": "10A2", "Raman and infrared": "13A1 + 9B1 + 13B2"}, "mean_electronic_permittivity": 5.46}, "ground_state": {"method": "r²SCAN", "program": "dft", "energy_above_hull_meV_per_atom": 7, "magnetic_order": "none"}, "notes_on_the_results": {"notes": ["In the vibration at 685 cm⁻¹, with the largest move of an atom taken as 0.1 Å, the first-order changes of length include +0.03 to +0.10 Å for Sb–N (1.99 to 2.00 Å long), −0.04 to −0.01 Å for Mg–N (2.08 to 2.10 Å long, and changing most at 2.09) and −0.04 to 0.00 Å for In–N (2.16 to 2.18 Å long).", "With a least direct gap of only 1.54 eV in r²SCAN, the Raman strengths are rough, and in our test a gap of 1.2 eV gave ZnO the wrong strongest line. They grow fast as a gap narrows, so any error in the gap shows in them, and a laser of 2.33 eV that is near the real gap, or above it, gives other strengths, by resonance.", "Polar modes are given at their transverse frequencies, with only the Raman area that is scattered within about 15 cm⁻¹ of those. Their longitudinal and oblique waves scatter at other frequencies, up to 736 cm⁻¹, and are left out of the lines, the total and the shares."]}, "run_times": {"this_property": ["r²SCAN DFPT Γ-point phonons, permittivity and Born charges with their ground state (16 atoms, 72 k-points, 336-point k-mesh for the density and further k-points of its own for the field's response): 2.9 min on 16 vCPUs (AMD EPYC).", "r²SCAN DFPT Raman tensors and χ⁽²⁾ with their ground state (16 atoms, 80 k-points, 648-point k-mesh for the density and further k-points of its own for the field's response): 7.8 min on 16 vCPUs (AMD EPYC).", "Together these used 2.8 vCPU-hours."]}}